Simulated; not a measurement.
{"formula": "SrCaV2O6", "space_group": "Pmc2_1", "property": "piezoelectric response", "method": {"name": "PBEsol+U (U = 2.4 eV on V), from the Berry phases and stresses of strained cells, the Born charges and the vibrations at Γ, at 0 K, in its magnetic order", "program": "dft", "known_error": "In our tests of r²SCAN on three crystals like wurtzite, d₃₃ was 2 to 20% from the measured one, and a soft crystal's coefficients, or those whose electrons' and atoms' parts largely cancel, can be much further off; none of those tests was on a magnet or was in PBEsol+U."}, "notes": ["The coefficients are the independent ones of one domain, in Voigt's notation, with x along a and y in the plane of a and b. e is for a held strain, and d for a free crystal. Both change sign in the inverted crystal.", "The remaining notes are on the crystal's structure and ground state.", "r²SCAN+U can choose the wrong magnetic order, or give one to a crystal that really has none.", "A U can give moments to a compound with one d electron that really has none, as it does the metal SrVO₃, and VO₂, whose ions really pair."], "caution": "Some of these results are doubtful; see the notes after them.", "structure": {"cell": {"a": 7.793, "b": 5.37, "c": 5.335}, "sites": [["Sr", "2a", 0, 0.2481, 0], ["Ca", "2b", 0.5, 0.2476, 0.034], ["V", "4c", 0.2547, 0.2485, 0.5128], ["O", "2a", 0, 0.2844, 0.5135], ["O", "2b", 0.5, 0.1979, 0.5042], ["O", "4c", 0.2359, 0.0359, 0.2421], ["O", "4c", 0.2786, 0.4639, 0.7803]], "relaxed_in": "r²SCAN+U (U = 1 eV on V)", "starting_structure": "a calculated one from the Alexandria database"}, "values": {"largest_longitudinal_e_C_per_m2": 1.25, "largest_longitudinal_d_pC_per_N": 4.7, "largest_shear_d_pC_per_N": 5.3, "size_of_hydrostatic_d_pC_per_N": 3.4, "largest_longitudinal_g_mV_m_per_N": 7.6, "largest_thickness_coupling_k2_percent": 0.8, "largest_shear_thickness_coupling_k2_percent": 0.5, "largest_clamped_film_e31f_C_per_m2": 0.98, "largest_harvesting_figure_GPa": 1.7, "e_C_per_m2": {"e15": -0.1, "e24": -0.55, "e31": 0.39, "e32": 0.24, "e33": 1.25}, "d_pC_per_N": {"d15": -1.0, "d24": -5.0, "d31": -0.6, "d32": -0.7, "d33": 4.7}, "elastic_constants_GPa": {"C11": 256, "C12": 120, "C13": 133, "C22": 300, "C23": 115, "C33": 301, "C44": 109, "C55": 104, "C66": 84.7}}, "ground_state": {"method": "r²SCAN+U", "program": "dft", "energy_above_hull_meV_per_atom": 30, "magnetic_order": "antiferromagnetic"}, "notes_on_the_results": {"notes": ["In r²SCAN+U the gap is under 0.3 eV, so the crystal was relaxed again in PBEsol+U, with a U of 2.4 eV on V. These results are for that crystal, and the structure that is given is the one from which it began. The new cell is 1.3% smaller, and its gap on the k-mesh is 0.23 eV. Part of any difference from a crystal whose values are in another functional is then the functional's.", "The longitudinal e is largest in size along c, at +1.25 C/m². Of that, +0.03 comes from the electrons with the atoms held, and +1.22 from the atoms' shifts.", "A plate's most nearly longitudinal thickness vibration has a coupling k² of up to 0.8%, with the plate's normal along c. Along it, the static permittivity with the cell held is 69.4, and the stiffness against stretching is 301 GPa. A shear thickness vibration's k² is up to 0.5%, with the normal along (x, y, z) = (0.00, 0.50, 0.87). Its motion is along (x, y, z) = (0.00, 0.85, −0.52), with an e of 0.53 C/m² in size and a stiffness at zero field of 97.1 GPa. The static permittivity along that normal is 68.3.", "In a film that its substrate holds in the plane, the transverse coefficient e₃₁,f, which is the charge on its faces for a stretch in the plane, is up to 0.98 C/m² in size, with the film's normal along (x, y, z) = (0.00, 0.82, 0.57). With that normal, e₃₁,f is +0.98 C/m² for a stretch along (x, y, z) = (0.00, −0.57, 0.82), against +0.25 for one across that. Of the +0.98, +0.05 comes from the electrons with the atoms held, and +0.93 from the atoms' shifts, to which the vibration at 96 cm⁻¹ (75% O and 16% Sr, by kinetic energy) gives +0.81. The harvesting figure e₃₁,f²/ε is up to 1.7 GPa, with the normal along (x, y, z) = (0.00, 0.82, 0.57), where the film's relative permittivity is 66.3.", "In size, the largest longitudinal d is 4.7 pC/N, along c. The largest voltage coefficient g of a plate with electrodes on its faces, which is d over the free crystal's permittivity, both along its normal, is 7.6 mV m/N, along c. The largest shear coefficient of any cut is 5.3 pC/N in size, with the field along (x, y, z) = (0.00, 0.50, 0.86), and the shear in a plane that contains the field. The hydrostatic coefficient, which is the polarisation that an equal pressure on all sides gives, is 3.4 pC/N in size. For a field along the polar axis, in whichever sense gives the larger result, the least of the three principal strain coefficients is −0.7 pC/N. That is no further from zero than its error of 0.8 pC/N, so its sign isn't settled."]}, "run_times": {"this_property": ["PBEsol+U single point, 4 runs (20 atoms, spin-polarised): from 8 s (24 k-points, light settings) to 15 s (36 k-points) on 4 vCPUs (AMD EPYC), summing to 46 s.", "PBEsol+U single point, 2 runs (20 atoms, spin-polarised): 15 s (200 k-points) and 25 s (192 k-points) on 16 vCPUs.", "PBEsol+U search for the lowest filling of the orbitals, 2 runs (20 atoms, 18 k-points, spin-polarised, light settings): 8 to 51 s each on 4 vCPUs (AMD EPYC).", "PBEsol+U relaxation (20 atoms, 90 k-points, spin-polarised, 7 steps): 43 s on 16 vCPUs (Intel Xeon).", "PBEsol+U single point with band energies, 3 runs (20 atoms, 200 k-points, spin-polarised): from 18 s (bands at 35 k-points) to 48 s (bands at 182 k-points) on 16 vCPUs, summing to 98 s.", "PBEsol+U DFPT Γ-point phonons, permittivity and Born charges with their ground state (20 atoms, 200 k-points, further k-points of its own for the field's response, spin-polarised): 15 min on 16 vCPUs (Intel Xeon).", "PBEsol+U single point with Berry-phase polarisation, 7 runs (20 atoms, 486 k-points, spin-polarised): 30 s to 2.3 min each on 16 vCPUs, summing to 8.3 min.", "Together these used 7.2 vCPU-hours."]}}